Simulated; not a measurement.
{"formula": "NiTe2", "space_group": "P-3m1", "property": "the elastic constants, and the bulk, shear and Young's moduli, in a hybrid", "method": {"name": "small strains in a hybrid, starting from the crystal as relaxed in r²SCANh", "program": "dft", "run_in": "r²SCANh", "by_quantity": ["bulk modulus: r²SCANh, Hill's mean"], "in_general": "The crystal is strained slightly along each independent direction, in the hybrid that relaxed it and its own magnetic order. Each cell's atoms are relaxed on a coarse k-mesh, and r²SCAN's change of stress on a fine one corrects for that, except in a magnetic or correlated insulator, or where a strain nearly closes r²SCAN's gap. The moduli are Hill's means at 0 K. The DFT code relaxes the crystal and each strained cell's atoms, and gives the stresses. Our own scripts combine them and fit the constants.", "caveats": ["Those differ slightly, which adds to the error of any difference between the runs, and can by itself fail a check."]}, "caution": "Some of these results are doubtful; see the notes after them.", "structure": {"cell": {"a": 3.861, "c": 5.385}, "sites": [["Ni", "1a", 0, 0, 0], ["Te", "2d", "1/3", "2/3", 0.2421]], "relaxed_in": "r²SCANh", "starting_structure": "a measured one from the Crystallography Open Database"}, "values": {"bulk_modulus_in_GPa": 48, "shear_modulus_in_GPa": 25, "Young's_modulus_in_GPa": 64}, "notes_on_the_results": {"notes": ["The DFT code strained the relaxed crystal in r²SCANh. Its largest moment is 0.50 μB. Its stresses are corrected for a coarse k-mesh by runs of r²SCAN. r²SCAN has next to no gap there, so a second coarse mesh checks that correction. With unscreened exchange a metal's shear constants may be further off.", "Elastic constants in GPa (atoms relaxed under strains of about 2%, x along a and y in the plane of a and b): C₁₁ = 137, C₁₂ = 44.5, C₁₃ = 24.2, C₃₃ = 44.4, C₄₄ = 14.5, C₁₄ = −8.5.", "A polycrystal, by Hill's mean: bulk modulus 47.9 GPa, shear modulus 25.1 GPa, Young's modulus 64.0 GPa, Poisson's ratio 0.28. The crystal is so anisotropic that the mean is only a rough guide, since Reuss's and Voigt's bounds put the bulk modulus between 39.7 and 56.1 GPa and the shear modulus between 19.9 and 30.2 GPa.", "With 486 k-points on the coarse mesh in place of 384, the bulk and shear moduli are 47.4 and 23.5 GPa, and single strains' stiffnesses move by up to 11%.", "Held at r²SCANh's lattice and not its own, and with its atoms relaxed, r²SCAN gives a bulk modulus of 47.0 GPa and a shear modulus of 22.1 GPa."], "on_the_method": {"caveats": ["The DFT code strained the relaxed crystal in r²SCANh. Its largest moment is 0.50 μB. Its stresses are corrected for a coarse k-mesh by runs of r²SCAN.", "r²SCAN has next to no gap there, so a second coarse mesh checks that correction. With unscreened exchange a metal's shear constants may be further off.", "With 486 k-points on the coarse mesh in place of 384, the bulk and shear moduli are 47.4 and 23.5 GPa, and single strains' stiffnesses move by up to 11%."]}}, "run_times": {"this_calculation": ["r²SCAN relaxation in a fixed cell for the elastic constants, 10 runs (3 atoms, 5,054 k-points, spin-polarised): from 36 s (3 steps) to 13 min (6 steps) on 16 vCPUs, summing to 45 min.", "r²SCANh relaxation in a fixed cell for the elastic constants, 5 runs (3 atoms, 384 k-points, spin-polarised): from 2.5 min (1 step) to 7.1 min (5 steps) on 16 vCPUs, summing to 28 min.", "r²SCAN single point for the elastic constants, 18 runs (3 atoms, spin-polarised): from 7 s (384 k-points) to 12 s (486 k-points) on 4 vCPUs (AMD EPYC), summing to 3.0 min.", "r²SCAN single point for the elastic constants, 10 runs (3 atoms, 5,054 k-points, spin-polarised): 22 s to 3.5 min each on 16 vCPUs, summing to 14 min.", "r²SCANh single point for the elastic constants, 4 runs (3 atoms, 486 k-points, spin-polarised): 4.6 to 15 min each on 16 vCPUs (AMD EPYC), summing to 30 min.", "Together these used 31 vCPU-hours."]}}